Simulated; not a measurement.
{"formula": "CuGaTeSe", "space_group": "Cc", "property": "point defect", "of": {"defect": "Ga on Cu's site"}, "method": {"name": "r²SCAN+rVV10 supercell at one k-point, searched from several starting structures in PBEsol, corrected for its size, and set against HSE06's band edges", "program": "VASP 6.6.1, with our DFT code for the band edges and the permittivity, and pydefect 0.10.1 for the correction"}, "notes": ["Charges from +2 to 0 were calculated, in a supercell of 48 atoms whose images lie 10.8 Å apart. There, at one mean-value k-point, away from Γ, VASP relaxed twelve defect structures with PBEsol, and then, with r²SCAN+rVV10, the best at each charge that the defect held. A relaxation stops, often at its first step in the second functional, once it is predicted to gain under 4 meV more in the first or 8 meV in the second, and that gain is counted. One that runs out of steps may have up to 50 meV left. The size correction (after Kumagai and Oba) uses a static permittivity of 12.4 to 13.5 by axis.", "Only the nearest neighbours are listed, so longer bonds may be left out.", "The remaining notes are on the crystal's structure and ground state.", "r²SCAN+rVV10 puts Cu's and Ag's filled d levels too high, so such a compound's gap is typically 0.6 to 1.1 eV too narrow, and can close."], "caution": "Some of these results are doubtful; see the notes after them.", "values": {"host_band_gap_eV": 1.36, "stable_charges": [2, 0], "further_charges_may_be_stable": true, "transition_levels": [{"charges": "+2/0", "above_valence_band_eV": 0.85, "below_conduction_band_eV": 0.51}], "formation_energy_with_fermi_level_at_valence_band_top_eV": {"+2": 0.03, "0": 1.72}, "formation_energy_with_fermi_level_in_mid_gap_eV": 1.38, "growth_for_these_energies": {"favours_the_defect": "most", "chemical_potentials_from_elements_at_0_K_eV": {"Ga": -0.47, "Cu": 0.0}, "in_equilibrium_with": ["the phases into which the crystal would decompose, in its place", "solid CuGaSe₂ from the Materials Project", "solid GaSe from the Materials Project"]}, "opposite_growth": {"chemical_potentials_from_elements_at_0_K_eV": {"Ga": -1.02, "Cu": -0.06}, "in_equilibrium_with": ["the phases into which the crystal would decompose, in its place", "solid CuGaTe₂ from the Materials Project", "solid Cu₂GaTe₃ from Alexandria"], "adds_to_formation_energy_eV": 0.5}}, "structure": {"cell": {"a": 8.189, "b": 8.187, "c": 7.026, "beta": 125.01}, "sites": [["Cu", "4a", 0, 0.138, 0], ["Ga", "4a", 0.0242, 0.3854, 0.4995], ["Te", "4a", 0.1337, 0.1195, 0.7503], ["Se", "4a", 0.1417, 0.3725, 0.2492]], "relaxed_in": "r²SCAN+rVV10", "starting_structure": "a calculated one from the Open Quantum Materials Database"}, "ground_state": {"method": "r²SCAN+rVV10", "program": "our DFT code", "energy_above_hull_meV_per_atom": 14, "magnetic_order": "none"}, "notes_on_the_results": {"notes": ["Aligned by the mean electrostatic potential, HSE06's valence-band top lies 0.47 eV below r²SCAN+rVV10's, and its conduction-band bottom 0.23 eV above r²SCAN+rVV10's, whose gap is 0.67 eV with the supercell's settings. These values leave out spin–orbit coupling, which narrows the ground state's gap by 0.08 eV. Unless it is said below, a deep level stays put while those edges move, so its depth changes by that edge's shift.", "The level (+2/0) takes more than one electron at once (negative U), and there the charge +1 lies 0.22 eV higher with its electron self-trapped (and its self-interaction taken out).", "At a charge of +2, it has 2 Se at 2.46 Å and 2 Te at 2.61 Å, where Cu had 2 Se at 2.40 Å and 2 Te at 2.55 Å. At a charge of 0, it has 2 Se at 2.60 to 2.75 Å, 1 Cu at 2.69 Å, 2 Ga at 2.71 to 3.09 Å and 3 Te at 2.83 to 3.34 Å, where Cu had 2 Se at 2.40 Å and 2 Te at 2.55 Å (of which 1 Te is now 4.06 Å away), and lies 1.7 Å off the site.", "These energies put the crystal 14 meV per atom above its competing phases of other formulas, which is within the functional's error, so it is taken as level with them, which narrows the chemical potentials' range or fixes them.", "The following capture's numbers are only for information, and aren't settled, since one of its two states is never stable. At a charge of +1 the defect can capture a hole from the valence-band top, which frees 1.06 eV. The atoms then move, by 3.3 amu^½ Å in mass-weighted distance, and give 0.26 eV to phonons, so the emission peaks at 0.81 eV. By the forces that set off that motion, the phonons' mean energy is 18 meV, and so the Huang–Rhys factor is 14. That makes the band 0.16 eV wide at half its height in the cold, and 0.28 eV at 300 K. The two states' parabolas cross 0.63 eV up, which is the classical barrier to capture without light. Any error in HSE06's gap passes into these energies. This capture is at the level (+2/+1), 1.06 eV above the valence-band top and 0.30 eV below the conduction-band bottom. That isn't among the levels above, since the state at a charge of +1 misses being stable by 0.22 eV where it comes nearest. In that state the electron traps itself. 28% of its orbital is on one Ga, with 22% in all on two Se and 16% in all on two Te nearby. The Ga's 2 bonds to Se, of 2.46 Å, lengthen by 0.12 Å, and its 2 bonds to Te, of 2.61 Å, lengthen by 0.13 Å.", "No run was made at a negative charge, since the search stops where PBEsol shows no level of the defect's own for more electrons, so such a state isn't ruled out.", "With the Fermi level at the valence-band top, the formation energy is 1.09 eV at a charge of +1. By these runs that charge is never stable."], "on_the_method": {"known_error": "This sort of defect wasn't checked systematically, but donors' levels deeper than 0.1 eV were 0.4 eV from measured ones on average, and anion vacancies' 0.6 eV; formation energies were 0.5 eV off for Schottky and Frenkel pairs, nearly all in halides, and a like calculation of neutral oxygen vacancies was 0.8 eV off."}}, "run_times": {"this_property": ["Our DFT code, r²SCAN single point, 2 runs (8 atoms): 7 s (60 k-points) and 16 s (200 k-points) on 4 vCPUs (AMD EPYC).", "Our DFT code, r²SCAN single point with band energies (8 atoms, 128 k-points, bands at 172 k-points): 19 s on 16 vCPUs (AMD EPYC).", "Our DFT code, r²SCAN single point with band energies (8 atoms, 128 k-points, bands at 5 k-points): 12 s on 4 vCPUs (AMD EPYC).", "Our DFT code, HSE06 single point with band energies (8 atoms, 75 k-points, bands at 2 k-points): 2.0 min on 16 vCPUs (AMD EPYC).", "Our DFT code, r²SCAN single point with band energies (8 atoms, 100 k-points, bands at 4 k-points): 14 s on 4 vCPUs (AMD EPYC).", "Our DFT code, r²SCAN DFPT Γ-point phonons, permittivity and Born charges with their ground state (8 atoms, 200 k-points, further k-points of its own for the field's response): 4.8 min on 16 vCPUs (AMD EPYC).", "pydefect, finite-size charge corrections, 13 runs: 2 to 3 s each on 4 vCPUs, summing to 29 s.", "Its runs, timed or not, include those on the perfect crystal, and any on an element, but not those behind its hull of competing phases."]}}